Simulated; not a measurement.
{"formula": "Ag2Al2TeSe3", "space_group": "C2", "property": "point defect", "of": {"defect": "F on Te's site"}, "method": {"name": "r²SCAN+rVV10 supercell at one k-point, searched from several starting structures in PBEsol, corrected for its size, and set against HSE06's band edges", "program": "VASP 6.6.1, with our DFT code for the band edges and the permittivity, and pydefect 0.10.1 for the correction"}, "notes": ["Charges from +1 to −3 were calculated, in a supercell of 48 atoms whose images lie 11.1 Å apart. There, at one mean-value k-point, away from Γ, VASP relaxed 21 defect structures with PBEsol, and then, with r²SCAN+rVV10, the best at each charge that the defect held. A relaxation stops, often at its first step in the second functional, once it is predicted to gain under 4 meV more in the first or 8 meV in the second, and that gain is counted. One that runs out of steps may have up to 50 meV left. The size correction (after Kumagai and Oba) uses a static permittivity of 8.4 to 8.9 by axis.", "F₂ is taken as no richer than at 1000 K and 1 bar, and all else is at 0 K.", "Only the nearest neighbours are listed, so longer bonds may be left out.", "The remaining notes are on the crystal's structure and ground state.", "r²SCAN+rVV10 puts Cu's and Ag's filled d levels too high, so such a compound's gap is typically 0.6 to 1.1 eV too narrow, and can close."], "caution": "Some of these results are doubtful; see the notes after them.", "structure": {"cell": {"a": 12.573, "b": 6.013, "c": 6.137, "beta": 117.71}, "sites": [["Ag", "4c", 0.133, 0, 0.873], ["Al", "4c", 0.129, 0.5251, 0.3892], ["Te", "2a", 0, 0.2886, 0], ["Se", "2b", 0, 0.7369, 0.5], ["Se", "4c", 0.2495, 0.2697, 0.7107]], "relaxed_in": "r²SCAN+rVV10", "starting_structure": "a calculated one from the Open Quantum Materials Database"}, "values": {"host_band_gap_eV": 2.19, "stable_charges": [1, -1], "transition_levels": [{"charges": "+1/-1", "above_valence_band_eV": 1.42, "below_conduction_band_eV": 0.78}], "formation_energy_with_fermi_level_at_valence_band_top_eV": {"+1": 0.87, "0": 2.78, "-1": 3.7, "-2": 6.65}, "formation_energy_with_fermi_level_in_mid_gap_eV": 1.97, "growth_for_these_energies": {"favours_the_defect": "most", "chemical_potentials_from_elements_at_0_K_eV": {"F": -4.74, "Te": -0.25}, "in_equilibrium_with": ["the phases into which the crystal would decompose, in its place", "elemental Ag", "solid Ag₂Te from our own calculations", "solid Al₂Se₃ (structure by analogy)", "solid AlF₃ from the Materials Project", "solid AgAlSe₂ from the Materials Project"]}, "capture_of_a_carrier": {"charge_before": 0, "captures": "electron", "zero_phonon_line_eV": 1.27, "relaxation_energy_eV": 0.36, "mean_phonon_energy_meV": 30, "huang_rhys_factor": 12.1, "classical_barrier_to_nonradiative_capture_eV": 0.58, "emission_peak_if_radiative_eV": 0.91, "emission_width_at_300_K_eV": 0.34}}, "ground_state": {"method": "r²SCAN+rVV10", "program": "our DFT code", "energy_above_hull_meV_per_atom": 29, "magnetic_order": "none"}, "notes_on_the_results": {"notes": ["Aligned by the mean electrostatic potential, HSE06's valence-band top lies 0.38 eV below r²SCAN+rVV10's, and its conduction-band bottom 0.15 eV above r²SCAN+rVV10's, whose gap is 1.67 eV with the supercell's settings. These values leave out spin–orbit coupling, which narrows the ground state's gap by 0.06 eV. Unless it is said below, a deep level stays put while those edges move, so its depth changes by that edge's shift.", "The level (+1/−1) takes more than one electron at once (negative U), and there the charge 0 lies 0.49 eV higher.", "At a charge of +1, it has 2 Al at 1.86 Å, where Te had 2 Al at 2.60 Å and 2 Ag at 2.76 Å (of which 2 Ag are now 3.98 Å away), and lies 1.1 Å off the site. At a charge of −1, it has 1 Al at 1.68 Å and 2 Ag at 2.72 to 2.75 Å, where Te had 2 Al at 2.60 Å and 2 Ag at 2.76 Å (of which 1 Al is now 3.28 Å away), and lies 1.2 Å off the site, and 2 Ag atoms have moved 1.4 to 1.6 Å towards the defect's site.", "These energies put the crystal 29 meV per atom above its competing phases of other formulas, which is within the functional's error, so it is taken as level with them, which narrows the chemical potentials' range or fixes them.", "At a charge of 0 the defect can capture an electron from the conduction-band bottom, which frees 1.27 eV. The atoms then move, by 5.1 amu^½ Å in mass-weighted distance, and give 0.36 eV to phonons, so the emission peaks at 0.91 eV. Of that relaxation, 0.07 eV is the correction for the cell's size, mostly for the ions' polarisation beyond it. The motion and its forces are only those within the cell. By the forces that set off that motion, the phonons' mean energy is 30 meV, and so the Huang–Rhys factor is 12. That makes the band 0.24 eV wide at half its height in the cold, and 0.34 eV at 300 K. The two states' parabolas cross 0.58 eV up, which is the classical barrier to capture without light. Any error in HSE06's gap passes into these energies. This capture is at the level (0/−1), 0.93 eV above the valence-band top and 1.27 eV below the conduction-band bottom. That isn't among the levels above, since the state at a charge of 0 misses being stable by 0.49 eV where it comes nearest. In that state, with one unpaired electron and 67% of the atoms' spin on two Ag, three Se and one Al, it has 1 Al at 1.70 Å and 2 Ag at 2.55 to 2.86 Å, where Te had 2 Al at 2.60 Å and 2 Ag at 2.76 Å (of which 1 Al is now 3.27 Å away), and lies 1.0 Å off the site, and 2 Ag atoms have moved 1.6 to 1.7 Å off their sites. Stiff modes rule the phonons' mean energy, so the Huang–Rhys factor is a lower bound. In our tests in GaN, this method's emission peaks were 0.15 to 0.9 eV too low.", "At a charge of −3 at least one starting structure didn't settle, or rearranged the whole cell, and is left out.", "These further numbers aren't settled. At a charge of 0 the search for a trapped electron found one that is bound by 0.21 eV, but only 21% of it lies on its leading atom. The distortion that traps the electron costs 1.12 eV, so that its light would peak at 0.87 eV.", "With the Fermi level at the valence-band top, the formation energy is 9.47 eV at a charge of −3. By these runs that charge is never stable, and in a larger cell the defect may not keep it."], "on_the_method": {"known_error": "Twenty donors' levels were 0.15 eV from measured ones on average, but the seven deeper than 0.1 eV were 0.4 off and the worst 1.4; formation energies were 0.5 eV off for Schottky and Frenkel pairs, nearly all in halides, and a like calculation of neutral oxygen vacancies was 0.8 eV off."}}, "run_times": {"this_property": ["Our DFT code, r²SCAN single point, 2 runs (8 atoms): 8 s (50 k-points) and 30 s (200 k-points) on 4 vCPUs.", "Our DFT code, r²SCAN single point with band energies, 2 runs (8 atoms, 50 k-points): 9 s (bands at 5 k-points) and 18 s (bands at 106 k-points) on 4 vCPUs (AMD EPYC).", "Our DFT code, HSE06 single point with band energies (8 atoms, 50 k-points, bands at 3 k-points): 92 s on 16 vCPUs (AMD EPYC).", "Our DFT code, r²SCAN single point with band energies (8 atoms, 5×5×5 k-mesh, bands at 4 k-points): 18 s on 4 vCPUs (AMD EPYC).", "Our DFT code, r²SCAN DFPT Γ-point phonons, permittivity and Born charges with their ground state (8 atoms, 75 k-points, 7×7×7 k-mesh for the density and further k-points of its own for the field's response): 78 s on 16 vCPUs (AMD EPYC).", "pydefect, finite-size charge corrections, 27 runs: 1 to 4 s each on 4 vCPUs (AMD EPYC), summing to 71 s.", "Its runs, timed or not, include those on the perfect crystal, and any on an element, but not those behind its hull of competing phases."]}}